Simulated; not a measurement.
{"formula": "Y2WO6", "space_group": "P2/c", "property": "a calculation that gave no result", "of": {"calculation": "a search for hops corrected by DFT", "settings": {"ion": "O", "by": "vacancy", "directions": 1}}, "method": {"name": "a search for hops corrected by DFT, for the crystal as relaxed in r²SCAN", "program": "UPET 0.3.1, and the DFT code"}, "notes": ["The remaining notes are on the crystal's structure and ground state.", "In a wide-gap oxide of Ti, V, Nb, Ta, Mo or W, the gap in r²SCAN is typically 0 to 15% below the measured edge of absorption, by our tests."], "structure": {"cell": {"a": 7.621, "b": 5.339, "c": 11.363, "beta": 104.45}, "sites": [["Y", "2e", 0, 0.182, 0.25], ["Y", "2f", 0.5, 0.2374, 0.25], ["Y", "4g", 0.2985, 0.3113, 0.9222], ["W", "4g", 0.221, 0.2469, 0.613], ["O", "4g", 0.0094, 0.1418, 0.8883], ["O", "4g", 0.1346, 0.3482, 0.4525], ["O", "4g", 0.2103, 0.4872, 0.2281], ["O", "4g", 0.2849, 0.037, 0.7712], ["O", "4g", 0.3516, 0.0208, 0.0702], ["O", "4g", 0.437, 0.4627, 0.6036]], "relaxed_in": "r²SCAN", "starting_structure": "a calculated one from the Materials Project"}, "ground_state": {"method": "r²SCAN", "program": "dft", "energy_above_hull_meV_per_atom": 0, "magnetic_order": "none"}, "notes_on_the_results": {"notes": ["No barrier is given for O by vacancies, since one candidate hop's saddle wasn't reached or wasn't sought, and the learned potential's rough energy halfway along it, 0.90 eV in this supercell, leaves open that this hop gives a lower path, once 0.05 eV is allowed for that energy's error. The search ran in the learned potential PET-MAD, in a supercell of 72 atoms that repeats every 9.3 Å, with the crystal's lattice held. The vacancy is made by removing O²⁻, against a uniform background charge. As the potential relaxes it, without DFT, the vacancy is lowest at O4. It is 0.05 eV higher at O2, 0.07 eV higher at O1, 0.17 eV higher at O6 and 0.28 eV higher at O5. A plain vacancy at O3 isn't stable. In r²SCAN, with the potential's correction for the cell's size, O4 is the lowest, and O2 is 0.05 eV higher, O6 is 0.10 eV higher, O1 is 0.11 eV higher and O5 is 0.21 eV higher. Energies are counted from the vacancy's lowest form, and the potential's values, with the same correction for the cell's size, are in brackets. Those values and all of the potential's other figures below come from structures that the potential relaxed and DFT didn't. The vacancy's hop calculated in r²SCAN is one from O4 to O6, of 3.19 Å, with its saddle at 1.01 eV (1.10). The potential's own energies, on structures that it relaxed and DFT didn't, give 1.10 eV. Taken as they stand, DFT's give a path along c at 1.01 eV, which includes +0.08 eV for the cell's size, from structures that the potential relaxed and DFT didn't. That figure is at best an upper limit, and doesn't count as a value. The path also needs 4 other kinds of hop, with lower saddles, which only the potential calculated. In the supercell the potential has 1.03 eV for the saddle that limits its own easiest path, and on the same structures, with no atom moved, a second potential, PET-OMat, has 0.69 eV."]}, "run_times": {"this_calculation": ["The learned potential PET-MAD, relaxations and nudged elastic bands for a vacancy's hops, then single points of the smaller cell in PET-OMat (71 atoms, at least 39 paths, minima and saddles relaxed again with 287 atoms): 5.1 h on 16 vCPUs (AMD EPYC).", "The learned potential PET-MAD, finite-difference Hessian to precondition DFT's steps, 6 runs (71 atoms): 50 to 86 s each on 4 vCPUs, summing to 6.5 min.", "r²SCAN single point, 13 runs (71 atoms, 1 k-point, charged cell): 16 to 24 s each on 4 vCPUs (AMD EPYC), summing to 4.4 min.", "Together these used 83 vCPU-hours."]}}